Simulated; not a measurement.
{"formula": "Cu5Si", "space_group": "Cmmm", "property": "relaxed structure and formation energy", "method": {"name": "r²SCAN", "program": "dft", "known_error": "On alloys and other crystals with few anions or none in our tests, it missed measured formation enthalpies by 0.05 eV per atom and volumes by 1.5% on average. Its competing phases and elements may have used one too. Put on one zero, their energies agreed within 0.13 meV per atom in nine of ten, but about one magnetic run in fifty ended in another state."}, "notes": ["A learned potential took the relaxation's first steps, and DFT finished it. No distortion of lower symmetry was looked for, except any that an order of spins or orbitals brings, so the crystal may be unstable against one.", "The hull is built from a list of measured and predicted phases of these elements, in the same method. Most of those were relaxed by a learned potential and then loosely by DFT, which in a few left the potential's cell as it was.", "In our tests the cohesive energies of 22 transition metals missed by 0.4 eV per atom on average, and a compound carries its elements' errors in proportion.", "The states at the Fermi level are averaged over about 0.1 eV.", "A label such as Cu1 counts that element's sites, in the structure's order.", "The formation energy is relative to fcc Cu and diamond Si."], "caution": "Some of these results are doubtful; see the notes after them.", "structure": {"cell": {"a": 3.627, "b": 10.497, "c": 3.64}, "sites": [["Cu", "2a", 0, 0, 0], ["Cu", "4i", 0, 0.3337, 0], ["Cu", "4j", 0, 0.1629, 0.5], ["Si", "2c", 0.5, 0, 0.5]], "relaxed_in": "r²SCAN", "before_relaxation": {"source": "a calculated one from the Alexandria database", "space_group": "Cmmm", "cell": {"a": 3.611, "b": 10.948, "c": 3.64}, "sites": [["Cu", "2a", 0, 0, 0], ["Cu", "4i", 0, 0.3337, 0], ["Cu", "4j", 0, 0.1628, 0.5], ["Si", "2c", 0.5, 0, 0.5]]}}, "values": {"formation_energy_eV_per_atom": -0.039, "energy_above_hull_meV_per_atom": 28, "cohesive_energy_eV_per_atom": 4.06, "band_gap_eV": 0.0, "states_at_fermi_level_per_eV_per_atom": 0.29, "unenhanced_sommerfeld_coefficient_mJ_per_K2_per_mol_of_atoms": 0.69, "density_g_per_cm3": 8.29, "volume_Å3_per_atom": 11.55, "magnetic_order": "none", "dimensions_of_bonding": 3, "is_polar": false, "nearest_neighbours_Å": {"Cu–Si": 2.49, "Cu–Cu": 2.5}, "neighbours": {"Cu1": "8 Cu (4 at 2.50 and 4 at 2.52 Å) and 4 Si at 2.57 Å [cuboctahedron]", "Cu2": "10 Cu (4 at 2.52, 2 at 2.55 and 4 at 2.57 Å) and 2 Si at 2.52 Å [cuboctahedron]", "Cu3": "2 Si at 2.49 Å and 10 Cu at 2.50 to 2.58 Å [cuboctahedron]", "Si": "12 Cu (4 at 2.49, 4 at 2.52 and 4 at 2.57 Å) [cuboctahedron]"}, "shortest_distances_of_other_pairs_Å": {"Si–Si": 3.63}, "lowest_mixture_of_other_formulas": [{"formula": "Cu4Si", "space_group": "P2_13", "share_of_atoms": 0.833, "formation_energy_eV_per_atom": -0.081, "structure_is_from": "our own calculations"}, {"formula": "Cu", "share_of_atoms": 0.167}], "energy_above_that_mixture_meV_per_atom": 28}, "measured": ["Measured on Cu5Si (cubic, P4332): density 7.9 g/cm³.", "Measured on Cu5Si (γ, β-Mn type, P4132): density 7.94 g/cm³."], "notes_on_the_results": {"notes": ["Another structure of this formula, one from Alexandria in space group P-62m, lies 13 meV per atom below the crystal. That structure has a formation energy of −0.053 eV per atom and 11.5 Å³ per atom, and is listed with 6 atoms in its primitive cell. On its own mesh of k-points, that structure's gap is zero in r²SCAN.", "No lower state came from starting with parallel spins."]}, "run_times": {"relaxation_and_ground_state": ["The learned potential PET-MAD, first guess at the structure, which DFT may not use (6 atoms): 12 s on 4 vCPUs (AMD EPYC).", "r²SCAN single point, 5 runs (6 atoms): from 6 s (480 k-points, light settings) to 12 s (480 k-points, spin-polarised, light settings) on 4 vCPUs (AMD EPYC), summing to 49 s.", "r²SCAN relaxation (6 atoms, 540 k-points, 10 steps): 28 s on 4 vCPUs (AMD EPYC).", "r²SCAN relaxation (6 atoms, 1,344 k-points, 8 steps): 13 s on 16 vCPUs (AMD EPYC).", "r²SCAN single point with band energies (6 atoms, 648 k-points, bands at 491 k-points): 7 s on 16 vCPUs (AMD EPYC).", "Together these used 11 vCPU-minutes."]}}